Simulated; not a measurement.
{"formula": "Ti3VW", "space_group": "P-1", "property": "magnetic ground state among collinear orders", "method": {"name": "r²SCAN", "program": "dft", "known_error": "On metals of V to Ni other than oxides and halides in our tests, it told rightly whether a magnet has a net moment or is an antiferromagnet in 82 of 96, made strong magnets' net moments 14% too large on average, and gave moments to 13 of 22 that have no magnetic order. Its competing phases and elements may have used any of our builds. Put on one zero, their energies agreed within 0.13 meV per atom in nine of ten, but about one magnetic run in fifty ended in another state."}, "notes": ["The moments are spins alone, and a site's is that within a sphere whose radius is about 0.4 of its atom's shortest bond.", "A label such as Ti1 counts that element's sites, in the structure's order.", "The values with spin–orbit coupling rest on a further run, with no atom moved and the spins started along c. All the others leave it out.", "Plain r²SCAN's moments in the antiferromagnetic metals that we tested were about right where the measured ones are large, but 1 to 2 μB too high where those are about 2 μB or less. Plain r²SCAN also gives moments, small or large, to many metals that have no magnetic order."], "caution": "Some of these results are doubtful; see the notes after them.", "values": {"magnetic_order": "antiferromagnetic", "kind_of_order_is_decided_in_this_method": true, "net_moment_μB_per_formula_unit": 0.0, "site_moments_μB": {"Ti1": [0.42, -0.42], "Ti2": [0.34, -0.34], "Ti3": [0.39, -0.39], "V": [1.36, -1.36], "W": [0.08, -0.08]}, "with_spin_orbit": {"sizes_of_spin_moments_μB": {"Ti": 0.38, "V": 1.36}}, "without_it_on_the_same_k_points": {"sizes_of_spin_moments_μB": {"Ti": 0.38, "V": 1.36}}, "list_of_orders": [{"order": "the ground state's order (spins opposed in none of the V–V pairs at 2.67 Å, all at 2.81 Å, none at 6.68 Å, all at 6.84 Å and none at 6.88 Å)", "energy_meV_per_magnetic_atom": -69}, {"order": "spins opposed in all of the V–V pairs at 2.67 Å, all at 2.81 Å, none at 6.68 Å, 1/3 at 6.84 Å and none at 6.88 Å", "energy_meV_per_magnetic_atom": -63}, {"order": "spins opposed in all of the V–V pairs at 2.67 Å, all at 2.81 Å, all at 6.68 Å, 2/3 at 6.84 Å and none at 6.88 Å", "energy_meV_per_magnetic_atom": -60}, {"order": "spins opposed in none of the V–V pairs at 2.67 Å, all at 2.81 Å, none at 6.68 Å, all at 6.84 Å and all at 6.88 Å", "energy_meV_per_magnetic_atom": -58}, {"order": "parallel spins (1.0 μB on V)", "energy_meV_per_magnetic_atom": 0}]}, "structure": {"cell": {"a": 2.826, "b": 6.88, "c": 8.87, "alpha": 108.22, "beta": 90.03, "gamma": 98.69}, "sites": [["Ti", "2i", 0.129, 0.1114, 0.1616], ["Ti", "2i", 0.3729, 0.7015, 0.5468], ["Ti", "2i", 0.3773, 0.6999, 0.0508], ["V", "2i", 0.1758, 0.1093, 0.6486], ["W", "2i", 0.0191, 0.4926, 0.7482]], "relaxed_in": "r²SCAN", "starting_structure": "a calculated one from the Alexandria database"}, "ground_state": {"method": "r²SCAN", "program": "dft", "energy_above_hull_meV_per_atom": 65}, "notes_on_the_results": {"notes": ["By their coarse meshes of k-points, the list's energies can be several meV off.", "Spins are parallel out to 2.70 Å, and opposed in all of the V–V pairs at 2.83 Å and in all at 3.31 Å. The spins form alternating (1 −1 0) layers, 2.7 Å apart.", "This is the lowest state found from 17 collinear starts. The list's distances and energies, per V, are from rougher runs with fewer k-points, on the structure relaxed from parallel spins. With the two compared states relaxed and with the full k-points, this state lies 85 meV per V below parallel spins. The list leaves out further states, from −56 up."]}}